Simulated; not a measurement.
{"formula": "Rb2Na2SiO4", "space_group": "Pbca", "property": "relaxed structure and formation energy", "method": {"name": "r²SCAN", "program": "dft", "known_error": "On oxides and halides in our tests, it missed measured formation enthalpies by 0.07 eV per atom and volumes by 1% on average. Its competing phases and elements may have used any of our builds. Put on one zero, their energies agreed within 0.13 meV per atom in nine of ten, but about one magnetic run in fifty ended in another state."}, "notes": ["A learned potential took the relaxation's first steps, and DFT finished it. No distortion of lower symmetry was looked for, except any that an order of spins or orbitals brings, so the crystal may be unstable against one.", "The hull is built from a list of measured and predicted phases of these elements, in the same method. Most of those were relaxed by a learned potential and then loosely by DFT, which in a few left the potential's cell as it was.", "A label such as Rb1 counts that element's sites, in the structure's order.", "The formation energy is relative to bcc Rb, bcc Na, diamond Si and O₂ molecules.", "Our list of phases has no other structure of this formula, so none was compared.", "The gap in r²SCAN is typically 20 to 30% too narrow, by our tests."], "structure": {"cell": {"a": 9.782, "b": 10.899, "c": 11.12}, "sites": [["Rb", "8c", 0.1408, 0.1501, 0.1348], ["Rb", "8c", 0.2022, 0.0626, 0.4639], ["Na", "8c", 0.033, 0.7484, 0.0937], ["Na", "8c", 0.0915, 0.0493, 0.7456], ["Si", "8c", 0.1578, 0.6961, 0.8172], ["O", "8c", 0.0394, 0.6483, 0.9117], ["O", "8c", 0.1212, 0.6624, 0.2733], ["O", "8c", 0.1581, 0.6061, 0.6971], ["O", "8c", 0.1895, 0.1905, 0.8793]], "relaxed_in": "r²SCAN", "before_relaxation": {"source": "a calculated one from the Materials Project", "space_group": "Pbca", "cell": {"a": 9.932, "b": 11.049, "c": 11.273}, "sites": [["Rb", "8c", 0.1402, 0.1505, 0.1365], ["Rb", "8c", 0.2016, 0.0628, 0.4645], ["Na", "8c", 0.0331, 0.7493, 0.0936], ["Na", "8c", 0.0918, 0.0487, 0.7465], ["Si", "8c", 0.1576, 0.6956, 0.8178], ["O", "8c", 0.0392, 0.648, 0.9116], ["O", "8c", 0.1219, 0.6632, 0.2739], ["O", "8c", 0.1581, 0.606, 0.6978], ["O", "8c", 0.1906, 0.1896, 0.8807]]}}, "values": {"formation_energy_eV_per_atom": -2.227, "energy_above_hull_meV_per_atom": 0, "cohesive_energy_eV_per_atom": 4.41, "band_gap_eV": 3.8, "gap_is_direct": true, "least_direct_gap_eV": 3.8, "density_g_per_cm3": 3.46, "volume_Å3_per_atom": 16.46, "magnetic_order": "none", "dimensions_of_bonding": 3, "is_polar": false, "nearest_neighbours_Å": {"Si–O": 1.65, "Na–O": 2.3, "Rb–O": 2.76}, "neighbours": {"Rb1": "7 O at 2.76 to 3.38 Å, 1 Na at 3.25 Å, 1 Si at 3.29 Å and 1 Rb at 3.37 Å [1 more O at 3.99 Å]", "Rb2": "6 O at 2.85 to 3.10 Å [1 more O at 3.52 Å]", "Na1": "4 O (2 at 2.30, 1 at 2.31 and 1 at 2.37 Å) [NaO₄, with angles of 70 to 139°]", "Na2": "5 O at 2.34 to 2.60 Å", "Si": "4 O (2 at 1.65 and 2 at 1.66 Å) [SiO₄ tetrahedron]", "O1 and O2": "1 Si at 1.65 to 1.66 Å, 2 Na at 2.30 to 2.42 Å and 3 Rb at 2.76 to 2.94 Å", "O3": "1 Si at 1.66 Å, 3 Na (1 at 2.31, 1 at 2.58 and 1 at 2.60 Å) and 3 Rb (1 at 2.88, 1 at 2.97 and 1 at 3.38 Å)", "O4": "1 Si at 1.65 Å, 2 Na at 2.30 and 2.34 Å and 4 Rb at 2.85 to 3.26 Å"}, "shortest_distances_of_other_pairs_Å": {"Na–Si": 2.83, "Na–Na": 3.09, "Rb–Na": 3.13}, "lowest_mixture_of_other_formulas": [{"formula": "Na4SiO4", "space_group": "P-1", "share_of_atoms": 0.5, "formation_energy_eV_per_atom": -2.278, "structure_is_from": "the Materials Project"}, {"formula": "Rb4SiO4", "space_group": "P2_1/c", "share_of_atoms": 0.5, "formation_energy_eV_per_atom": -2.149, "structure_is_from": "the Materials Project"}], "energy_above_that_mixture_meV_per_atom": -14}, "notes_on_the_results": {"notes": ["Through its 4 O, Na1 shares edges with 1 Na and 1 Si, and corners with 3 Na (Na–O–Na 103 to 146°) and 2 Si. Through its 5 O, Na2 shares edges with 1 Na and 2 Si, and corners with 5 Na (Na–O–Na 103 to 146°) and 1 Si. Through its 4 O, Si shares edges with 3 Na, and corners with 3 Na. That count leaves out Rb.", "The relaxed crystal is itself among the listed phases, one from the Materials Project, and the Materials Project or the COD lists a sample in its space group.", "No moments survive from a start with parallel spins.", "The band gap is direct, at Γ."]}, "run_times": {"relaxation_and_ground_state": ["r²SCAN single point (72 atoms, 8 k-points, spin-polarised): 4 s on one H100 GPU.", "r²SCAN single point (72 atoms, 36 k-points): 37 s on 4 vCPUs (AMD EPYC 9R45).", "r²SCAN relaxation (72 atoms, 8 k-points, 4 steps): 60 s on 4 vCPUs (Intel Xeon).", "r²SCAN single point with band energies (72 atoms, 8 k-points, bands at 46 k-points): 47 s on 16 vCPUs (Intel Xeon 6975P-C).", "r²SCAN single point with band energies (72 atoms, 8 k-points, bands at 4 k-points): 39 s on 4 vCPUs (Intel Xeon).", "Together these used 22 vCPU-minutes and 4 s of an H100."]}}